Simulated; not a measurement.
{"formula": "Ba2Pt6SnAs", "space_group": "C2/m", "property": "plasma frequency and Fermi velocity", "method": {"name": "r²SCAN", "program": "The DFT code and BoltzTraP2 26.3.1", "known_error": "In our tests on 28 metals, its plasma frequencies missed the measured ones by 13% in the median and were mostly too high, most of all in the magnets Fe and FeSn, at 1.7 and 2.6 times the measured."}, "notes": ["BoltzTraP2 interpolated the bands from 690 irreducible k-points. The sums over the Fermi surface are at 300 K, without spin–orbit coupling. The plasma frequency is Drude's, unscreened. All electrons are taken to have one mean free path λ, which isn't calculated. Correlations that make electrons heavier are left out."], "structure": {"cell": {"a": 12.423, "b": 5.686, "c": 8.467, "beta": 129.7}, "sites": [["Ba", "4i", 0.2497, 0, 0.8057], ["Pt", "4i", 0.2514, 0, 0.3736], ["Pt", "8j", 0.0361, 0.2492, 0.2961], ["Sn", "2a", 0, 0, 0], ["As", "2d", 0, 0.5, 0.5]], "relaxed_in": "r²SCAN", "starting_structure": "a calculated one from the Alexandria database"}, "values": {"plasma_frequency_eV": 3.18, "rms_fermi_velocity_1e5_m_per_s": 5.36, "resistivity_times_mean_free_path_1e-16_ohm_m2": 27.7, "lowest_plasma_frequency_eV": 2.42, "highest_plasma_frequency_eV": 3.57, "resistivity_times_mean_free_path_along_best_axis_1e-16_ohm_m2": 22.2, "resistivity_times_mean_free_path_along_worst_axis_1e-16_ohm_m2": 46.7}, "ground_state": {"method": "r²SCAN", "program": "dft", "energy_above_hull_meV_per_atom": 56, "magnetic_order": "none"}, "notes_on_the_results": {"notes": ["The plasma frequency is 3.57 eV along b, 3.44 at 6° from a and 2.42 at 6° from the normal to the ab plane, with a root mean square of 3.18. On their own k-mesh, these sums have 0.31 states per eV and atom at the Fermi level.", "The resistivity times λ is 22.2 × 10⁻¹⁶ Ω m² along b, 23.9 along a and 46.7 normal to the ab plane, with a harmonic mean of 27.7."]}, "run_times": {"this_property": ["r²SCAN single point with band energies, 5 runs (10 atoms, 200 k-points): from 11 s (bands at 95 k-points) to 30 s (bands at 690 k-points) on 16 vCPUs (AMD EPYC), summing to 1.9 min.", "BoltzTraP2, band interpolation and Boltzmann transport, 3 runs (10 atoms, 4 bands): from 3 s (95 irreducible k-points) to 4 s (690 irreducible k-points) on 4 vCPUs (AMD EPYC), summing to 10 s.", "Together these used 32 vCPU-minutes."]}}